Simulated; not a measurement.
{"series": "Guests put into the same voids of amorphous W₂C, in which only the guest changes", "guest": "W", "host": "amorphous W₂C", "what": "One extra W atom, put in turn into each cell's roomiest void and the roomiest that lies 4.5 Å or more from that, and the lowest way that was found out of the place in which it comes to rest. That can be the site of a host atom, which it has pushed away. These are single hops, often uphill or with neighbours moving too, and not a path across the film.", "method": "Plane-wave PAW DFT in our DFT code, in neutral cells at the host's own lattice, with a Gaussian smearing of 0.1 eV and no vibrational terms. r²SCAN relaxed the atoms to about 0.025 eV/Å, and ran climbing-image elastic bands to 0.06, at the one k-point (¼, ¼, ¼) and without the program's default test that a top has only one unstable direction. Its energies are single points with a search for lower electronic states, on a shifted 2×2×2 mesh, with a smooth cutoff centred on 510 eV, and are extrapolated to no smearing. PBEsol and RPBE have the same structures, scaled to the host's volume in that functional, with no relaxation or search of their own, so a very low barrier can come out negative. They start from r²SCAN's state, or for a foreign guest from V to Ni afresh, with a moment on it.", "search": "The learned potential PET-MAD-S 1.6 let the guest fall, up to six times, to any lower state that it found within 2 Å or behind a barrier under 0.3 eV. It then pulled it in up to 16 directions until it rested in a well 2 Å or more away, and relaxed up to six of those paths. r²SCAN ran up to four of the lowest. From r²SCAN's start, another learned potential then made bands to up to 32 points around the guest, and r²SCAN ran up to three of the lowest. Where r²SCAN met a lower start, both searches proposed again from there, for up to six rounds in all. r²SCAN's lowest band from the last start that moves the guest 1.8 Å or more is given, with any that ends in a well preferred. In 1 of the voids a like guest's result pointed to a much lower path or site, so its path, or its whole structure with this guest in its place, was tried too, with more rounds from any lower start. ", "definitions": "The solution energy is the cell's with the guest, less the host's and that of an atom of the guest's element. Where the host relaxed to a lower state once the guest was taken out, that state is the reference (host_settled_by_eV). The barrier is the path's top over its start, and the top over the element is the sum of those two. Any settling of the glass along the path counts in its top and end. Where the guest's resting place includes the chief moves of a still lower state, which the same cell reached once a guest was taken out in another run, that one is the reference (host_settled_in_another_run_by_eV). An element's reference is its crystal, relaxed in each functional: body-centred cubic W. A rate is (kT/h) exp(−barrier/kT), with that prefactor assumed, for a guest that is already at the start. It ignores the hop back, and so is no rate of diffusion. Neighbours lie within 0.45 Å of the sum of the two covalent radii. Charges and volumes are Bader's, and are null where the program warned of unstable basins at or beside the guest, and for Be, whose charges proved erratic. Moments are Hirshfeld's, and in a host that is otherwise no magnet a small one on the cell alone may be an artefact. atoms_near lists those within 3.6 Å of the guest, by their x, y and z from it in Å. band is at the one k-point, and gives each image's distance of the guest from its start in Å, and its energy in eV. Of the other bands, an unfinished one was usually stopped as too high, so its top is no saddle, and one to no well ends under 0.05 eV below its top. band's_warnings are the program's own codes. estimated_change_at_a_relaxed_volume_eV comes from the pressures and the bulk modulus, and isn't included in any value.", "lab_check": "This missed its check. It rests on three loose measurements of Cu's activation energy, with a mark of 25% on average. The last probably includes the energy of solution, and our mean top over the element is 58% under it. We found no value that we could use for amorphous Ta–N, Ta–Si–N, Ti–Si–N, W–N or a carbide. In 32 scored cases in metallic glasses the same barrier was on average 53% off, and too low in all. So these single hops' barriers and rates shouldn't be taken for those of long-range diffusion. No solution energy was checked.", "known_errors": "Sites differ, so in nitrides and carbides a case's mean solution energy has a standard error of about 0.24 eV (34% of its typical size), and its mean barrier one of 0.23 eV (18%). In other hosts those are 0.16 eV (26%) and 0.18 eV (16%). A missed path leaves a barrier too high, and a missed site leaves a solution energy too high and usually its barrier too low. A settling of the glass that no run exposed counts as binding, and leaves a solution energy too low. The later rounds of the search lowered the first round's top by over 0.1 eV in 161 of 791 voids. In 5% of hops the motion across the top is chiefly the host's, so the barrier of the guest's own step may differ. In 15 cases, a search twice as hard from another seed moved 90 solution energies by a mean of 0.24 eV (31% of their mean size): 22 down and 14 up by over 0.1 eV, and at worst by 2.0. It moved 88 barriers by a mean of 0.29 eV (22% of their mean size): 22 down and 24 up by over 0.1 eV, and at worst by 2.5. It moved those 15 cases' mean barriers by a mean of 0.16 eV (12% of their mean size). Going from the one k-point to the mesh moved 1309 barriers of voids and vacancies by a mean of 0.05 eV (5% of their mean size), and a 3×3×3 mesh then moved 16 voids' barriers by a mean of 0.02 eV (1% of their mean size). VASP's r²SCAN, on the same structures, differed from 23 barriers by a mean of 0.005 eV (0.5% of their mean size). The test of a top's order left 13 voids' barriers unchanged, 12 of them in metallic glasses. Three more, in trial cells of nitrides, gave no comparison, as the repeat found a lower start. No larger cell was tried.", "the_host": {"cells": "3 periodic cells with no surface, chosen from four or five for a low energy and no strong Bragg peak, though so small a cell can be partly ordered or demixed. Learned potentials quenched them from the melt (NEP89, under 1 GPa, at about 200 and 800 K/ps). The learned PET-MAD-S 1.6 annealed each briefly and kept whichever of 510 or more local disturbances, swaps of unlike atoms among them, lowered it, and r²SCAN relaxed it to about zero stress. Such a glass can still settle further, and a deposited film can be more porous, less pure or crystalline.", "atoms_in_a_cell": {"C": 36, "W": 72}, "in_r²SCAN_without_spin": {"density_g_cm3": 16.52, "one_cell's_rough_bulk_modulus_GPa": 310, "states_at_the_Fermi_level_per_eV_and_atom": 0.44, "mean_Bader_charges_e": {"C": -1.6, "W": 0.8}}}, "over_the_voids": {"solution_energy_eV": {"count": 6, "r²SCAN's_range": [-0.22], "r²SCAN's_standard_error": 0.37, "methods'_agreement_beyond_0.05_eV": {"on_each_member's_sign": {"agree": 5, "disagree": 1}, "on_each_pair's_order": {"agree": 15, "disagree": 0}}}, "barrier_eV": {"count": 6, "r²SCAN's_range": [3.99], "r²SCAN's_standard_error": 0.54, "methods'_agreement_beyond_0.05_eV": {"on_each_member's_sign": {"agree": 6, "disagree": 0}, "on_each_pair's_order": {"agree": 15, "disagree": 0}}}, "top_over_the_element_eV": {"count": 6, "r²SCAN's_range": [5.29], "r²SCAN's_standard_error": 0.64, "methods'_agreement_beyond_0.05_eV": {"on_each_member's_sign": {"agree": 6, "disagree": 0}, "on_each_pair's_order": {"agree": 14, "disagree": 1}}}}, "voids": [{"cell": 1, "doubts": ["Some of these results are doubtful; see the notes after them."], "solution_energy_eV": {"r²SCAN": 1.7, "PBEsol": 1.35, "RPBE": 1.56}, "barrier_eV": {"r²SCAN": 1.12, "PBEsol": 1.19, "RPBE": 1.1}, "top_over_the_element_eV": {"r²SCAN": 2.82, "PBEsol": 2.55}, "end_over_start_eV": {"r²SCAN": 0.28, "PBEsol": 0.42, "RPBE": 0.35}, "log10_of_the_hop's_rate_per_s": {"100 °C": {"r²SCAN": -2.2, "PBEsol": -3.2, "RPBE": -2.0, "spread": 1.2}, "400 °C": {"r²SCAN": 4.8, "PBEsol": 4.2, "RPBE": 4.9, "spread": 0.7}}, "host_settled_by_eV": {"r²SCAN": 0.63}, "in_r²SCAN": {"start's_distance_from_the_void_Å": 0.4, "at_the_start": {"neighbours": {"C": {"count": 3, "shortest_Å": 2.17, "mean_Å": 2.2}, "W": {"count": 10, "shortest_Å": 2.47, "mean_Å": 2.8}}, "charge_e": 0.56, "volume_Å³": 13.4, "moment_μB": 0.0}, "host_atoms_displaced_over_1_Å_at_the_start": {"C": 1}, "rise_in_the_cell's_pressure_on_insertion_GPa": 2.91, "estimated_change_at_a_relaxed_volume_eV": {"solution_energy": -0.1, "barrier": 0.0}, "at_the_top": {"neighbours": {"C": {"count": 2, "shortest_Å": 2.19, "mean_Å": 2.19}, "W": {"count": 10, "shortest_Å": 2.48, "mean_Å": 2.91}}, "charge_e": 0.5, "volume_Å³": 14.8, "moment_μB": 0.0}, "moving_most_across_the_top": "the guest", "at_the_end": {"neighbours": {"C": {"count": 4, "shortest_Å": 2.05, "mean_Å": 2.17}, "W": {"count": 13, "shortest_Å": 2.64, "mean_Å": 3.13}}, "charge_e": 1.15, "volume_Å³": 13.8, "moment_μB": 0.0}, "jump_Å": 2.69, "neighbours_left_behind": 6, "other_atoms_that_moved_over_1_Å": ["W 2.9", "C 1.2"], "band": [[0.0, 0.0], [0.2, 0.43], [0.7], [1.3, 0.29], [1.3, 0.18], [1.6, 0.42], [2.1, 0.59], [2.4, 0.71], [2.6, 0.32], [2.7, 0.25], [2.7, 0.21]], "band's_warnings": ["neb_end_point"], "other_bands'_tops_eV": ["2.46", "2.49", "1.46 (unfinished)", "2.62 (unfinished)", "3.78 (unfinished)"], "moved_with_spin": false, "rise_in_the_cell's_pressure_from_start_to_top_GPa": 0.06}, "notes_on_the_results": {"doubts": ["The host settled by 0.6 eV around this guest, so its cell is no longer quite the one that other guests met."]}}, {"cell": 1, "took_the_site_of_a_host_atom": "W", "solution_energy_eV": {"r²SCAN": 1.29, "PBEsol": 1.09, "RPBE": 1.15}, "barrier_eV": {"r²SCAN": 3.99, "PBEsol": 4.13, "RPBE": 3.75}, "top_over_the_element_eV": {"r²SCAN": 5.29, "PBEsol": 5.22, "RPBE": 4.91}, "end_over_start_eV": {"r²SCAN": 2.97, "PBEsol": 2.77, "RPBE": 2.74}, "log10_of_the_hop's_rate_per_s": {"100 °C": {"r²SCAN": -41.1, "PBEsol": -42.9, "RPBE": -37.8, "spread": 5.1}, "400 °C": {"r²SCAN": -16.8, "PBEsol": -17.8, "RPBE": -14.9, "spread": 2.9}}, "host_settled_in_another_run_by_eV": {"r²SCAN": 0.73}, "in_r²SCAN": {"start's_distance_from_the_void_Å": 2.8, "at_the_start": {"neighbours": {"C": {"count": 4, "shortest_Å": 2.05, "mean_Å": 2.2}, "W": {"count": 12, "shortest_Å": 2.73, "mean_Å": 3.09}}, "charge_e": 1.09, "volume_Å³": 13.7, "moment_μB": 0.0, "atoms_near": "C 1.74 1.06 -0.24; C -1.90 0.34 1.05; C 1.04 -1.79 -0.76; C -1.59 -0.99 -1.41; W 1.17 -2.01 1.43; W -1.97 2.03 -0.06; W -1.04 -2.64 -0.36; W 0.83 2.65 0.79; W 2.29 -0.26 -1.75; W -0.65 1.17 2.65; W 2.42 0.51 1.80; W -1.71 -1.46 2.10; W 0.06 -1.92 -2.67; W -1.84 0.54 -2.74; W -3.43 -0.63 -0.15; C 3.11 -1.50 0.94"}, "host_atoms_displaced_over_1_Å_at_the_start": {"C": 1, "W": 1}, "rise_in_the_cell's_pressure_on_insertion_GPa": 3.58, "estimated_change_at_a_relaxed_volume_eV": {"solution_energy": -0.19, "barrier": -0.22}, "at_the_top": {"neighbours": {"C": {"count": 2, "shortest_Å": 1.97, "mean_Å": 2.16}, "W": {"count": 10, "shortest_Å": 2.51, "mean_Å": 2.94}}, "charge_e": 0.58, "volume_Å³": 14.9, "moment_μB": 0.0}, "moving_most_across_the_top": "the guest", "at_the_end": {"neighbours": {"C": {"count": 3, "shortest_Å": 2.0, "mean_Å": 2.18}, "W": {"count": 9, "shortest_Å": 2.61, "mean_Å": 2.9}}, "charge_e": 0.83, "volume_Å³": 14.2, "moment_μB": 0.0}, "jump_Å": 3.18, "neighbours_left_behind": 10, "other_atoms_that_moved_over_1_Å": ["W 2.4", "C 1.7", "W 1.4", "C 1.0"], "band": [[0.0, 0.0], [0.8, 0.57], [0.9, 1.78], [1.3, 3.7], [1.9, 3.79], [2.4, 3.6], [3.2, 2.78]], "other_bands'_tops_eV": ["4.50", "4.91 (unfinished)", "6.00 (unfinished)", "6.62 (unfinished)"], "moved_with_spin": false, "rise_in_the_cell's_pressure_from_start_to_top_GPa": 1.72}}, {"cell": 2, "took_the_site_of_a_host_atom": "W", "doubts": ["Some of these results are doubtful; see the notes after them."], "solution_energy_eV": {"r²SCAN": -0.22, "PBEsol": -0.38, "RPBE": -0.09}, "barrier_eV": {"r²SCAN": 2.04, "RPBE": 1.87}, "top_over_the_element_eV": {"r²SCAN": 1.81, "PBEsol": 1.96, "RPBE": 1.77}, "end_over_start_eV": {"r²SCAN": 1.76, "PBEsol": 2.05, "RPBE": 1.62}, "log10_of_the_hop's_rate_per_s": {"100 °C": {"r²SCAN": -14.6, "PBEsol": -18.8, "RPBE": -12.3, "spread": 6.5}, "400 °C": {"r²SCAN": -2.1, "PBEsol": -4.4, "RPBE": -0.8, "spread": 3.6}}, "in_r²SCAN": {"start's_distance_from_the_void_Å": 2.2, "at_the_start": {"neighbours": {"C": {"count": 5, "shortest_Å": 2.09, "mean_Å": 2.27}, "W": {"count": 11, "shortest_Å": 2.64, "mean_Å": 3.01}}, "charge_e": 1.26, "volume_Å³": 12.6, "moment_μB": 0.0}, "host_atoms_displaced_over_1_Å_at_the_start": {"C": 6, "W": 2}, "rise_in_the_cell's_pressure_on_insertion_GPa": 2.24, "estimated_change_at_a_relaxed_volume_eV": {"solution_energy": -0.07, "barrier": -0.24}, "at_the_top": {"neighbours": {"C": {"count": 4, "shortest_Å": 2.08, "mean_Å": 2.19}, "W": {"count": 11, "shortest_Å": 2.78, "mean_Å": 3.11}}, "charge_e": 1.11, "volume_Å³": 14.4, "moment_μB": 0.0}, "moving_most_across_the_top": "C, 2.1 Å from the guest", "at_the_end": {"neighbours": {"C": {"count": 4, "shortest_Å": 2.21, "mean_Å": 2.28}, "W": {"count": 10, "shortest_Å": 2.72, "mean_Å": 3.01}}, "charge_e": 0.89, "volume_Å³": 14.8, "moment_μB": 0.0}, "jump_Å": 1.95, "neighbours_left_behind": 8, "other_atoms_that_moved_over_1_Å": ["C 2.2", "C 1.0"], "band": [[0.0, 0.0], [0.2, 0.25], [0.5, 0.42], [0.6, 0.3], [0.7, 0.53], [0.8, 0.84], [1.0, 0.88], [1.2, 0.98], [1.4, 1.49], [1.7, 2.02], [1.9, 1.74]], "other_bands'_tops_eV": ["5.56 (unfinished)"], "moved_with_spin": false, "rise_in_the_cell's_pressure_from_start_to_top_GPa": 2.49}, "notes_on_the_results": {"doubts": ["The guest was still finding lower places when its search ended, so fewer ways out of the last were tried."]}}, {"cell": 2, "took_the_site_of_a_host_atom": "W", "solution_energy_eV": {"RPBE": 1.03}, "barrier_eV": {"PBEsol": 0.54, "RPBE": 0.45}, "top_over_the_element_eV": {"PBEsol": 1.33, "RPBE": 1.48}, "end_over_start_eV": {"PBEsol": -0.16, "RPBE": -0.18}, "log10_of_the_hop's_rate_per_s": {"100 °C": {"r²SCAN": 4.7, "PBEsol": 5.6, "RPBE": 6.8, "spread": 2.1}, "400 °C": {"r²SCAN": 8.6, "PBEsol": 9.1, "RPBE": 9.8, "spread": 1.2}}, "in_r²SCAN": {"start's_distance_from_the_void_Å": 2.0, "at_the_start": {"neighbours": {"C": {"count": 4, "shortest_Å": 2.18, "mean_Å": 2.21}, "W": {"count": 10, "shortest_Å": 2.73, "mean_Å": 3.02}}, "charge_e": 1.06, "volume_Å³": 13.5, "moment_μB": 0.0, "atoms_near": "C 1.72 -1.15 -0.66; C -0.14 -0.19 -2.17; C -2.09 0.73 0.09; C 0.93 2.03 -0.36; W 1.90 0.68 -1.84; W 0.64 -2.69 0.28; W -1.49 1.14 2.06; W -2.24 -1.57 0.58; W 1.72 1.52 1.71; C 0.34 0.43 2.90; W -0.52 -1.57 2.64; W 3.09 -0.31 0.63; W -1.49 2.78 -0.57; W -2.67 0.02 -1.80; W 1.29 -1.88 -2.65"}, "host_atoms_displaced_over_1_Å_at_the_start": {"W": 1}, "rise_in_the_cell's_pressure_on_insertion_GPa": 2.99, "estimated_change_at_a_relaxed_volume_eV": {"solution_energy": -0.12, "barrier": -0.03}, "at_the_top": {"neighbours": {"C": {"count": 4, "shortest_Å": 2.12, "mean_Å": 2.36}, "W": {"count": 11, "shortest_Å": 2.56, "mean_Å": 3.01}}, "charge_e": 0.81, "volume_Å³": 13.9, "moment_μB": 0.0}, "moving_most_across_the_top": "the guest", "at_the_end": {"neighbours": {"C": {"count": 3, "shortest_Å": 2.05, "mean_Å": 2.15}, "W": {"count": 9, "shortest_Å": 2.61, "mean_Å": 2.81}}, "charge_e": 0.72, "volume_Å³": 12.9, "moment_μB": 0.0}, "jump_Å": 2.38, "neighbours_left_behind": 7, "other_atoms_that_moved_over_1_Å": ["W 2.6", "C 1.4"], "band": [[0.0, 0.0], [0.3, 0.41], [0.7, 0.58], [1.1, 0.23], [1.1], [1.4, 0.65], [1.6, 0.43], [1.7, 0.13], [1.7, -0.1], [2.0, 0.04], [2.4, -0.09]], "other_bands'_tops_eV": ["1.60 (unfinished)", "4.47 (unfinished)"], "moved_with_spin": false, "rise_in_the_cell's_pressure_from_start_to_top_GPa": 0.33}}, {"cell": 3, "solution_energy_eV": {"r²SCAN": 0.2, "PBEsol": -0.06, "RPBE": 0.16}, "barrier_eV": {"r²SCAN": 3.42, "PBEsol": 3.26, "RPBE": 3.25}, "top_over_the_element_eV": {"r²SCAN": 3.62, "PBEsol": 3.2, "RPBE": 3.4}, "end_over_start_eV": {"r²SCAN": 2.75, "RPBE": 2.64}, "log10_of_the_hop's_rate_per_s": {"100 °C": {"r²SCAN": -33.2, "PBEsol": -31.2, "RPBE": -31.0, "spread": 2.2}, "400 °C": {"r²SCAN": -12.4, "PBEsol": -11.3, "RPBE": -11.2, "spread": 1.2}}, "in_r²SCAN": {"start's_distance_from_the_void_Å": 0.2, "at_the_start": {"neighbours": {"C": {"count": 4, "shortest_Å": 2.09, "mean_Å": 2.2}, "W": {"count": 10, "shortest_Å": 2.59, "mean_Å": 2.93}}, "charge_e": 0.88, "volume_Å³": 12.7, "moment_μB": 0.0}, "host_atoms_displaced_over_1_Å_at_the_start": {}, "rise_in_the_cell's_pressure_on_insertion_GPa": 2.79, "estimated_change_at_a_relaxed_volume_eV": {"solution_energy": -0.11, "barrier": -0.01}, "at_the_top": {"neighbours": {"C": {"count": 4, "shortest_Å": 1.98, "mean_Å": 2.24}, "W": {"count": 10, "shortest_Å": 2.57, "mean_Å": 2.99}}, "charge_e": 0.99, "volume_Å³": 13.4, "moment_μB": 0.0}, "moving_most_across_the_top": "the guest", "at_the_end": {"neighbours": {"C": {"count": 3, "shortest_Å": 1.97, "mean_Å": 2.21}, "W": {"count": 11, "shortest_Å": 2.53, "mean_Å": 2.95}}, "charge_e": 0.86, "volume_Å³": 13.5, "moment_μB": 0.0}, "jump_Å": 2.58, "neighbours_left_behind": 6, "other_atoms_that_moved_over_1_Å": ["W 1.6"], "band": [[0.0, 0.0], [0.1, 0.4], [0.0, 0.15], [0.4, 0.3], [0.5, 0.36], [0.5, 0.4], [0.6, 0.85], [1.1, 2.06], [1.9, 3.26], [2.5, 3.05], [2.6, 2.42]], "other_bands'_tops_eV": ["3.29", "3.86", "4.12 (unfinished)", "4.15 (unfinished)", "4.62 (unfinished)"], "moved_with_spin": false, "rise_in_the_cell's_pressure_from_start_to_top_GPa": 0.07}}, {"cell": 3, "barrier_eV": {"PBEsol": 2.7, "RPBE": 2.73}, "end_over_start_eV": {"PBEsol": 2.57, "RPBE": 2.53}, "log10_of_the_hop's_rate_per_s": {"100 °C": {"r²SCAN": -26.1, "PBEsol": -23.6, "RPBE": -24.0, "spread": 2.5}, "400 °C": {"r²SCAN": -8.5, "PBEsol": -7.1, "RPBE": -7.3, "spread": 1.4}}, "in_r²SCAN": {"start's_distance_from_the_void_Å": 1.4, "at_the_start": {"neighbours": {"C": {"count": 2, "shortest_Å": 2.14, "mean_Å": 2.18}, "W": {"count": 12, "shortest_Å": 2.62, "mean_Å": 3.02}}, "charge_e": 0.61, "volume_Å³": 15.4, "moment_μB": 0.0}, "host_atoms_displaced_over_1_Å_at_the_start": {"C": 3, "W": 5}, "rise_in_the_cell's_pressure_on_insertion_GPa": 4.61, "estimated_change_at_a_relaxed_volume_eV": {"solution_energy": -0.29, "barrier": 0.0}, "at_the_top": {"neighbours": {"C": {"count": 2, "shortest_Å": 2.14, "mean_Å": 2.2}, "W": {"count": 11, "shortest_Å": 2.6, "mean_Å": 3.06}}, "charge_e": 0.64, "volume_Å³": 15.6, "moment_μB": 0.0}, "moving_most_across_the_top": "the guest", "at_the_end": {"neighbours": {"C": {"count": 3, "shortest_Å": 2.15, "mean_Å": 2.29}, "W": {"count": 10, "shortest_Å": 2.6, "mean_Å": 2.9}}, "charge_e": 0.73, "volume_Å³": 14.4, "moment_μB": 0.0}, "jump_Å": 2.43, "neighbours_left_behind": 8, "other_atoms_that_moved_over_1_Å": ["W 1.9", "C 1.1"], "band": [[0.0, 0.0], [0.2, 0.1], [0.6, 0.22], [0.9, 0.26], [0.9, 0.31], [0.9, 0.63], [1.0, 1.18], [1.2, 1.72], [1.5, 2.43], [2.0, 2.95], [2.4, 2.7]], "other_bands'_tops_eV": ["2.95", "4.08 (unfinished)", "6.40 (unfinished)"], "moved_with_spin": false, "rise_in_the_cell's_pressure_from_start_to_top_GPa": 0.02}}], "run_times": ["a search for paths on the learned potential PET-MAD-S 1.6 (109 atoms): 7,399 s on 16 vCPUs (AMD EPYC).", "r²SCAN relaxations and elastic bands in our DFT code, for a guest in a void, 19 runs (109 atoms): 21 to 111 s each on one H200.", "searches for saddles and their ends with a learned potential, and not DFT, 11 runs (109 atoms): 48 to 157 s each on one shared H100.", "a search for paths on the learned potential PET-MAD-S 1.6, 4 runs (109 atoms): 1,228 to 1,849 s each on 4 vCPUs (AMD EPYC).", "searches for lower electronic states, and single points in r²SCAN, PBEsol and RPBE, in our DFT code, 8 runs (108 to 109 atoms): 27 to 78 s each on one H200.", "searches for lower electronic states, and single points in r²SCAN, PBEsol and RPBE, in our DFT code (109 atoms): 1,346 s on 16 vCPUs (AMD EPYC).", "r²SCAN relaxations and elastic bands in our DFT code, for a guest in a void, 3 runs (109 atoms): 33 to 52 s each on one H100.", "searches for lower electronic states, and single points in r²SCAN, PBEsol and RPBE, in our DFT code (109 atoms): 69 s on one H100.", "r²SCAN relaxation of an element's crystal in our DFT code (1 atoms): 9 s on 8 vCPUs (AMD EPYC).", "PBEsol relaxation of an element's crystal in our DFT code (1 atoms): 7 s on 8 vCPUs (AMD EPYC).", "RPBE relaxation of an element's crystal in our DFT code (1 atoms): 8 s on 8 vCPUs (AMD EPYC)."]}